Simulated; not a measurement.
{"formula": "NH4InI3", "space_group": "Pmm2", "property": "optical response and colour of a metal", "method": {"name": "r²SCAN+rVV10", "program": "dft", "known_error": "In our tests on 21 metals, its reflectance near 633 nm missed the measured one by 4 percentage points in the median, but by 19 to 28 in copper, TiN and AuAl₂, and in an earlier test by 38 in VN."}, "notes": ["The spectrum is that of independent particles, without local fields or spin–orbit coupling. The free electrons' damping isn't calculated, but taken as 0.1 eV. The transitions between bands are smeared by 0.1 eV, and their lifetimes, which would smooth peaks and dips, are left out.", "A reflectance is a flat surface's at normal incidence, and the colour is that of its mirror reflection in daylight. They and ε are means over polarisations. The film is free-standing and has that mean ε, and the sunlight is AM1.5G. The sphere is far smaller than the wavelength, and a value for a range is a mean over photon energy.", "The lowest plasmon is taken as the first energy at which ε₁ rises through zero with an ε₂ under 2, or under 5 if that zero is sharp. The strongest peak of energy loss can lie far higher."], "caution": "The crystal's structure or ground state is in some doubt; see the notes after the results.", "structure": {"cell": {"a": 5.992, "b": 6.109, "c": 5.991}, "sites": [["N", "1a", 0, 0, 0], ["H", "2e", 0.1405, 0, 0.1002], ["H", "2g", 0, 0.1374, 0.9024], ["In", "1d", 0.5, 0.5, 0.4017], ["I", "1b", 0, 0.5, 0.4057], ["I", "1c", 0.5, 0, 0.3805], ["I", "1d", 0.5, 0.5, 0.899]], "relaxed_in": "r²SCAN+rVV10", "starting_structure": "a calculated one from the Alexandria database"}, "values": {"unscreened_plasma_energy_of_free_electrons_eV": 2.93, "least_unscreened_plasma_energy_over_polarisations_eV": 2.4, "polarisation_of_plasmon_and_onset": "along c", "lowest_plasmon_eV": 1.46, "interband_onset_eV": 2.28, "width_of_clear_window_above_plasmon_eV": 0.82, "reflectance_percent": {"450 nm": 15, "550 nm": 12, "633 nm": 9, "650 nm": 8}, "permittivity_at_633_nm": {"ε1": 3.4, "ε2": 0.45}, "interband_ε2": {"0.5 eV": 0.0, "0.75 eV": 0.0, "1 eV": 0.0, "1.25 eV": 0.0, "1.5 eV": 0.0, "2 eV": 0.43, "3 eV": 2.7, "5 eV": 3.6}, "colour_CIELAB": {"L*": 41, "a*": -1, "b*": -9, "C*": 9}, "sunlight_absorbed_by_an_opaque_piece_percent": 70, "daylight_through_a_10_nm_film_percent": 88, "width_of_hyperbolic_range_eV": 0.27, "absorption_of_a_small_sphere_in_water_um2_per_um3": {"400 to 700 nm": 5.0, "700 to 1350 nm": 18}, "mean_interband_ε2_from_800_to_2500_nm": 0.0}, "ground_state": {"method": "r²SCAN+rVV10", "program": "dft", "energy_above_hull_meV_per_atom": 44, "magnetic_order": "none"}, "notes_on_the_results": {"notes": ["The free electrons' plasma energy is 2.93 eV (3.1 along a, 2.4 along b and 3.2 along c). The plasmon is given for light polarised along c, where the crystal conducts best. With the transitions between bands, the lowest plasmon lies at 1.46 eV, where that polarisation's ε₁ rises through zero and ε₂, with the free electrons' part, is 0.33. By axis, the lowest plasmons are: 1.42 eV along a, 1.09 eV along b and 1.46 eV along c.", "Up to 8 eV, the mean ε₂ of the transitions between bands has local peaks of 3.5 at 3.4 eV, 3.7 at 5.2 eV and 5.3 at 6.9 eV. For light polarised along c, the ε₂ of the transitions between bands first reaches 1 at 2.28 eV. It stays under 1 from the plasmon up to 2.28 eV, which is a clear window of 0.82 eV.", "At 633 nm, depending on the polarisation, it reflects 8% along a, 12% along b and 7% along c, a contrast of 5 points.", "Between 0.5 and 5 eV, a small sphere of it in water absorbs with its most prominent peak at 1.11 eV, where its cross-section for each volume is 99 μm² per μm³ and ε is −3.7 + 0.74i for the polarisation that absorbs most. The sphere's plasmon needs ε₁ near −3.5 and a small ε₂.", "From 1.14 eV to 1.41 eV the crystal is hyperbolic: ε₁ is negative for one polarisation and positive for another, and in both larger in size than ε₂. The loss matters least at 1.24 eV, where ε is −1.6 + 0.51i along a, 1.1 + 0.30i along b and −2.0 + 0.53i along c. Its lower end is set by the positive ε₁, and just beyond it ε is 0.32 + 0.40i along b. Its upper end is set by the negative ε₁, and just beyond it ε is −0.30 + 0.36i along c.", "The remaining notes are on the crystal's structure and ground state.", "The crystal's relaxation began in space group P1 with 9 atoms in the primitive cell, and ended within 0.03 Å of the higher symmetry of space group Pmm2.", "The crystal's strongest bonds, judged by their lengths, formed layers before its relaxation, and now form a three-dimensional network.", "In our runs, under 1% of the halogen-rich crystals that began from a measured structure were metals without moments. So the real crystal may distort, split its valences or take moments, and have a gap, though HSE06 seldom opened one in such a metal's own structure."]}, "run_times": {"this_property": ["r²SCAN+rVV10 single point with independent-particle optics (9 atoms, 250 k-points, 99 bands, k·p interpolation between the k-points): 36 s on 16 vCPUs (Intel Xeon)."]}}